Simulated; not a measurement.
{"formula": "Rh3Te2", "space_group": "P2_1/m", "property": "band gap", "method": {"name": "HSE06, without phonons or spin–orbit coupling, but for the values that name the coupling", "program": "dft", "known_error": "In our tests HSE06 closed several narrow gaps, of up to 0.3 eV, and an optical one of 0.75 eV. A zero can also be false where the real crystal has a lower symmetry."}, "notes": ["The calculation keeps the crystal's symmetry, so it could miss a gap that needs orbitals or charges to order, or atoms to pair."], "structure": {"cell": {"a": 6.401, "b": 3.951, "c": 7.974, "beta": 95.45}, "sites": [["Rh", "2e", 0.0026, 0.25, 0.1264], ["Rh", "2e", 0.345, 0.25, 0.9005], ["Rh", "2e", 0.9959, 0.25, 0.627], ["Te", "2e", 0.7322, 0.25, 0.8602], ["Te", "2e", 0.7341, 0.25, 0.3561]], "relaxed_in": "r²SCAN", "starting_structure": "a calculated one from the Alexandria database"}, "values": {"band_gap_eV": 0.0, "band_gap_with_spin_orbit_eV": 0.0}, "ground_state": {"method": "r²SCAN", "program": "dft", "energy_above_hull_meV_per_atom": 9, "band_gap_eV": 0.0, "band_gap_with_spin_orbit_eV": 0.0, "magnetic_order": "none"}, "notes_on_the_results": {"notes": ["When HSE06 is made self-consistent with spin–orbit coupling, there is still no gap."]}, "run_times": {"this_property": ["HSE06 single point with band energies (10 atoms, 80 k-points, bands at 10 k-points): 29 s on 16 vCPUs (AMD EPYC).", "HSE06 single point (10 atoms, 80 k-points): 20 s on 16 vCPUs (AMD EPYC).", "r²SCAN+SOC single point with band energies (10 atoms, 140 k-points, with a search for the band edges over many further k-points): 39 s on 16 vCPUs (Intel Xeon).", "HSE06+SOC single point with band energies (10 atoms, 80 k-points, bands at 4 k-points): 5.5 min on 32 vCPUs (Intel Xeon).", "Together these used 3.3 vCPU-hours."]}}